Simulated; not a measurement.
{"formula": "Mg6Si2N", "space_group": "Fm-3m", "property": "surface energy and work function", "of": {"face": "(1 1 1)", "termination": "Mg3Si, with N at 1.21 Å beneath it as cut"}, "method": {"name": "r²SCAN on a slab", "program": "dft", "known_error": "In our r²SCAN tests, work functions were 0.2 eV too low on average and up to 0.7 (37 faces of 16 crystals), and five elements' mean surface energies within 21% of measurement; compounds' are untested."}, "notes": ["The surface stress is rough: in our test on one face of a metal, it went from 0.8 to 1.9 N/m with the mesh and the thickness.", "The cut breaks 19.4 Mg–Si (2.99 Å) bonds per nm², for the two new faces together.", "The slab is bare and stoichiometric. A learned potential (PET-OMat) chose its cut and starting positions, from which r²SCAN relaxed it. A reconstruction may have been missed, and no other thickness was tried."], "structure": {"cell": {"a": 8.46}, "sites": [["Mg", "24e", 0.2465, 0, 0], ["Si", "8c", 0.25, 0.25, 0.25], ["N", "4a", 0, 0, 0]], "relaxed_in": "r²SCAN", "starting_structure": "a guess, made by putting other elements into a known structure and scaling its cell", "slab": {"atoms": 27, "thickness_A": 14.7, "surface_cell": {"a": 5.98, "b": 5.98, "gamma": 120.0}}}, "values": {"surface_energy_J_per_m2": 0.77, "work_function_eV": 3.94, "tensile_surface_stress_averaged_over_directions_N_per_m": 1.1, "outer_atoms_move_out_from_slab_middle_A": {"Mg": -0.07, "Si": 0.06}}, "ground_state": {"method": "r²SCAN", "program": "dft", "energy_above_hull_meV_per_atom": 128, "magnetic_order": "none"}, "run_times": {"this_property": ["The learned potential PET-OMat, first guess at the structure, which DFT may not use (9 atoms): 7 s on 4 vCPUs (Intel Xeon).", "The learned potential PET-OMat, screening and relaxations of candidate slabs, 3 runs (at most 96 atoms): from 25 s (1 face) to 84 s (7 faces) on 16 vCPUs, summing to 2.7 min.", "r²SCAN relaxation in a fixed cell, 3 runs (cell with vacuum): from 11 s (27 atoms, 49 k-points, 5 steps) to 36 s (36 atoms, 35 k-points, 5 steps) on 16 vCPUs (AMD EPYC), summing to 67 s.", "r²SCAN single point, 3 runs (cell with vacuum): from 11 s (27 atoms, 100 k-points) to 40 s (36 atoms, 70 k-points) on 16 vCPUs (AMD EPYC), summing to 76 s.", "r²SCAN single point, 3 runs (9 atoms): from 41 s (1,400 k-points) to 68 s (1,540 k-points) on 4 vCPUs (AMD EPYC), summing to 2.6 min.", "Together these used 92 vCPU-minutes.", "These runs were for 3 cuts of its faces together."]}}